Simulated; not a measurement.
{"property": "binding energies and charge levels of a defect pair", "host": "germanium", "formula": "Ge", "space_group": "Fd-3m", "defect": "Sb on a site of Ge next to Sn on a site of Ge", "symbol": "Sb_Ge–Sn_Ge", "method": "The defects' values and the gaps are calculated by DFT, and not measured. The main ones are the hybrid HSE06's, with r²SCAN's beside them where those were obtained. The program is the DFT code, a plane-wave PAW code, at 420 eV, with one mean-value k-point in each supercell. In every functional the cell is held at r²SCAN's lattice, and the host's sites and the distances between them are r²SCAN's. At each charge r²SCAN relaxed many starts in the small cell (sites, bonds made or broken, spins and random moves), and the best of those in the main cell. HSE06 then relaxed the best few at the charges that might be stable, with further starts where a carrier might settle on one atom. In the main cell the lowest states' energies add r²SCAN's change from that k-point to a 2×2×2 mesh. Charged cells have Kumagai and Oba's correction (Phys. Rev. B 89, 195205), by our own code, with the static permittivity. Band edges are the perfect crystal's in the same functional, a hybrid's from a coarse mesh plus r²SCAN's change to a fine one, and they aren't shifted to the measured gap. As a check of the size, r²SCAN's lowest structures were relaxed again in the large cell. There is no spin–orbit coupling, dispersion term or vibrational energy. Each run's spin is collinear and fixed. Open shells with no net spin were tried only on dangling bonds in a covalent crystal, or where some moments had turned over by themselves. Holes on separate anions were mostly tried only with parallel spins, so their net spin is undecided.", "known_error": "Against 60 measured levels of pairs, most of them in Si and none a deep one in an oxide, this method's HSE06 missed by 0.09 eV on average and by at most 0.42, so close levels or spins may be in the wrong order, and 14 of the 60 came out metastable or at or beyond a band's edge. Against 18 measured binding energies HSE06 missed by 0.21 eV on average and by at most 0.74, nearly always binding too strongly. Other functionals' values weren't checked against measurements. Levels in wide-gap oxides and nitrides are probably less sure, since they move with the share of exact exchange. The large cell moved about 95% of r²SCAN's levels and bindings by 0.09 eV or less, though it tends to move a layered host's further. Searching 61 defects again, with three times the random moves, found a lower state in HSE06 for 5 of them, by 0.2 to 0.5 eV, and at 7 of 183 stable charges.", "definitions": "The two parts are nearest neighbours of their kinds of site, and an interstitial lies beside its partner or on an atom beside it. A binding energy is the separate parts' energy less the pair's, so it's positive where they attract. At a fixed charge the parts share it in the cheapest way that their counted states allow, which may leave a hole (h⁺) or an electron (e⁻) to the crystal. At a given Fermi level each has its own stable charge, and electrons come and go at that level. A neutral defect is the lowest of its neutral state and its charged ones with their carriers given to the crystal, at the band's edge or self-trapped. Each charge has the lowest sites, shape and spin that were found for it, so a level may join states on unlike sites. Levels are thermodynamic. Stable charges, structures and unlabelled values are HSE06's. A level at or just beyond an edge is of a localised state, and may lie inside the real gap, above all where HSE06's is too narrow. Another functional's values are for the same charges, from its own valence band, and may lie outside its own gap. They're left out where no such state was obtained in it, or its lowest isn't counted. A state isn't counted if a carrier has over 30% of its weight spread on the far half of the atoms, so shallow, hydrogen-like levels are missing, and such a donor or acceptor shows as charged across the gap. Nor is one in which the host breaks down at an extreme charge, by joining its anions with more holes than the parts bring or by further atoms leaving their sites, though most that have a milder charge's shape do count, as do most pairs with v_O at +2. Such states weren't searched in full. A state's energy is its cell's less the perfect cell's, with its electrons exchanged at the valence band's top and no reservoir for its atoms. Its nearest atoms are in Å from its middle. An atom's moment is the spin in its share of the cell, which can be a neighbour's dangling bond's. A small v is a vacancy.", "notes_with_values_in_HSE06_unless_they_name_another_method": [], "band_gap_eV": {"HSE06": 0.75, "r2SCAN": 0.35}, "binding_energies": {"at_fixed_charge": [{"reaction": "Sb_Ge(+1) + Sn_Ge(0) → Sb_Ge–Sn_Ge(+1)", "binding_eV": {"HSE06": 0.0, "r2SCAN": 0.0, "r2SCAN_in_the_large_cell": 0.0}}], "by_fermi_level_in_HSE06": [{"fermi_level": "the valence band's top", "reaction": "Sb_Ge(+1) + Sn_Ge(0) → Sb_Ge–Sn_Ge(+1)", "binding_eV": {"HSE06": 0.0}}, {"fermi_level": "mid-gap", "reaction": "Sb_Ge(+1) + Sn_Ge(0) → Sb_Ge–Sn_Ge(+1)", "binding_eV": {"HSE06": 0.0}}, {"fermi_level": "the conduction band's bottom", "reaction": "Sb_Ge(+1) + Sn_Ge(0) → Sb_Ge–Sn_Ge(+1)", "binding_eV": {"HSE06": 0.0}}], "between_neutral_defects_in_HSE06": {"binding_eV": {"HSE06": 0.0}, "with_their_carriers_in_the_crystal": ["Sb_Ge–Sn_Ge(+1)", "Sb_Ge(+1)"]}, "further_apart_in_r2SCAN": {"charge": 1, "about": "Some pairings beyond nearest neighbours, on the nearest pair's kinds of site, each relaxed once at its spin, with no search. A negative energy means that it's bound more strongly.", "pairings": [{"sites_apart_Å": 4.01, "energy_above_the_nearest_pair_eV": {"r2SCAN": 0.01}}, {"sites_apart_Å": 4.71, "energy_above_the_nearest_pair_eV": {"r2SCAN": -0.01}}, {"sites_apart_Å": 5.68, "energy_above_the_nearest_pair_eV": {"r2SCAN": 0.0}}]}}, "stable_charges_in_HSE06": [1], "charge_transition_levels": [], "parts_alone": {"Sb_Ge": {"stable_charges_in_HSE06": [1], "charge_transition_levels": []}, "Sn_Ge": {"stable_charges_in_HSE06": [0], "charge_transition_levels": []}}, "states": [{"method": "HSE06, with r²SCAN's change to the finer mesh in its energy", "charge": 1, "stable_for_fermi_levels_eV": [0.0, 0.75], "net_spin_μB": 0, "structure": "One Sb lies on a 4-fold site of Ge, with 3 Ge at 2.62 Å and 1 Sn at 2.76 Å. One Sn lies on a 4-fold site of Ge, with 3 Ge at 2.58 Å and 1 Sb at 2.76 Å. Those two atoms are 2.76 Å apart.", "energy_eV": {"HSE06": -3924.794}, "of_which_Kumagai_Oba_correction_eV": 0.122, "nearest_atoms": ["Sb 0.80 0.80 0.80", "Sn -0.80 -0.80 -0.80", "Ge -2.21 0.83 -2.21", "Ge 0.83 -2.22 -2.21", "Ge -2.22 -2.22 0.83", "Ge -0.79 2.26 2.27", "Ge 2.26 -0.79 2.27", "Ge 2.27 2.27 -0.80"]}], "search": {"charges_tried": [-1, 0, 1, 2, 3], "r2SCAN_relaxations_in_the_small_cell": 209, "r2SCAN_relaxations_in_the_main_cell": 10, "HSE06_relaxations": 1}, "host_crystal": {"lattice": "relaxed in r²SCAN", "primitive_cell_Å": ["0.0000 2.8377 -2.8377", "-2.8373 -2.8377 0.0000", "0.0000 2.8377 2.8377"], "atoms_Å": ["Ge -2.1280 0.7094 -2.1283", "Ge -0.7093 2.1283 2.1283"], "static_permittivity_in_r2SCAN_xx_yy_zz": [17.6, 17.6, 17.6], "supercells": {"small": {"atoms": 64, "nearest_image_Å": 11.3}, "main": {"atoms": 216, "nearest_image_Å": 17.0, "matrix": [[3, 6, 3], [3, 0, 3], [3, 0, -3]], "k_point": [0.23, -0.23, -0.25]}, "large": {"atoms": 440, "nearest_image_Å": 23.7}}}, "run_times": ["search of many r²SCAN relaxations, four at a time, in the small cell, 8 runs (64 atoms): 669 to 2,399 s each on 16 vCPUs (AMD EPYC).", "r²SCAN relaxation, in the main cell: 79 s on 32 vCPUs (AMD EPYC).", "r²SCAN relaxation, in the main cell, 13 runs: 6 to 19 s each on one H100.", "HSE06 band edges, in the primitive cell (2 atoms): 10 s on 32 vCPUs (AMD EPYC).", "r²SCAN band edges, in the primitive cell, 2 runs (2 atoms): 6 to 20 s each on 32 vCPUs (AMD EPYC).", "HSE06 relaxation, in the main cell, 2 runs: 16 to 19 s each on one H100.", "r²SCAN single point, in the main cell on 2×2×2 k-points: 239 s on 32 vCPUs (AMD EPYC).", "r²SCAN single point, in the main cell on 2×2×2 k-points, 8 runs: 11 to 12 s each on one H100.", "r²SCAN single point, in the main cell: 5 s on one H100.", "r²SCAN relaxation, in the large cell, 2 runs: 14 to 17 s each on one H100."]}